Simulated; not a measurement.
{"formula": "Cs2NaGaP2", "space_group": "Ibam", "property": "effective masses", "method": {"name": "r²SCAN+rVV10 without spin–orbit coupling or phonons, as the bare bands' conductivity masses, averaged over each edge's carriers at 300 K", "program": "The DFT code and BoltzTraP2 26.3.1", "known_error": "In our tests against HSE06 with spin–orbit coupling, r²SCAN's mean masses were 8% off for the electrons of 12 semiconductors and 13% off for the holes of nine, which were mostly too light."}, "notes": ["A carrier's mass is the harmonic mean over directions.", "The distance to the next band is the least at one k-point, among the states within 0.1 eV of the edge.", "Coordinates of k are in the reciprocal axes of the conventional cell.", "The remaining notes are on the crystal's structure and ground state.", "The gap in r²SCAN+rVV10 is typically 20 to 30% too narrow, by our tests."], "structure": {"cell": {"a": 6.705, "b": 15.879, "c": 6.444}, "sites": [["Cs", "8j", 0.2311, 0.1744, 0], ["Na", "4a", 0, 0, 0.25], ["Ga", "4b", 0.5, 0, 0.25], ["P", "8j", 0.1978, 0.4186, 0]], "relaxed_in": "r²SCAN+rVV10", "starting_structure": "a calculated one from the Materials Project"}, "values": {"electron_mass_mₑ": 0.64, "electron_masses_by_direction_mₑ": {"along c": 0.48, "along a": 0.48, "along b": 1.8}, "electron_density_of_states_mass_mₑ": 0.77, "effective_density_of_conduction_states_at_300_K_per_cm3": 1.7e+19, "conduction_bottom_at": "Γ", "distance_to_the_next_conduction_band_eV": 0.36, "hole_mass_mₑ": 1.5, "hole_masses_by_direction_mₑ": {"along a": 0.85, "along c": 1.7, "along b": 5.0}, "hole_density_of_states_mass_mₑ": 5.1, "effective_density_of_valence_states_at_300_K_per_cm3": 2.9e+20, "valence_top_at": "near k = (0, 0.89, 0.1)", "distance_to_the_next_valence_band_eV": 0.03}, "ground_state": {"method": "r²SCAN+rVV10", "program": "dft", "energy_above_hull_meV_per_atom": 0, "magnetic_order": "none"}, "run_times": {"this_property": ["r²SCAN+rVV10 single point with band energies, 6 runs (12 atoms, 32 k-points): from 6 s (bands at 32 k-points) to 19 s (bands at 320 k-points) on 16 vCPUs (Intel Xeon), summing to 81 s.", "r²SCAN+rVV10 single point with band energies (12 atoms, 32 k-points, bands at 1 k-point): 9 s on 4 vCPUs (Intel Xeon).", "BoltzTraP2, band interpolation and Boltzmann transport (12 atoms, 6 bands, 726 irreducible k-points): 13 s on 4 vCPUs (AMD EPYC).", "Together these used 23 vCPU-minutes."]}}